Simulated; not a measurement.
{"formula": "Rb2TeSe", "space_group": "Pnma", "property": "relaxed structure and formation energy", "method": {"name": "r²SCAN+rVV10", "program": "dft"}, "notes": ["A learned potential took the relaxation's first steps, and DFT finished it. No distortion of lower symmetry was looked for, except any that an order of spins or orbitals brings, so the crystal may be unstable against one.", "The values with spin–orbit coupling rest on a further run, with no atom moved. All the others leave it out.", "The hull is built from a list of measured and predicted phases of these elements, in the same method. Most of those were relaxed by a learned potential and then loosely by DFT, which in a few left the potential's cell as it was.", "The formation energy is relative to bcc Rb, trigonal Te and trigonal Se.", "Our list of phases has no other structure of this formula, so none was compared.", "The gap in r²SCAN+rVV10 is typically 20 to 30% too narrow, by our tests."], "values": {"formation_energy_eV_per_atom": -1.082, "energy_above_hull_meV_per_atom": 0, "cohesive_energy_eV_per_atom": 2.8, "band_gap_eV": 1.73, "gap_is_direct": false, "least_direct_gap_eV": 1.76, "density_g_per_cm3": 4.19, "volume_Å3_per_atom": 37.44, "magnetic_order": "none", "formation_energy_with_spin_orbit_eV_per_atom": -1.08, "band_gap_with_spin_orbit_eV": 1.7, "least_direct_gap_with_spin_orbit_eV": 1.73, "dimensions_of_bonding": 3, "is_polar": false, "nearest_neighbours_Å": {"Te–Se": 2.89, "Rb–Se": 3.37}, "neighbours": {"Rb": "3 Se (1 at 3.37 and 2 at 3.45 Å) and 4 Te (2 at 3.74, 1 at 3.80 and 1 at 3.82 Å)", "Te": "2 Se at 2.89 and 2.91 Å (180° apart) and 8 Rb (4 at 3.74, 2 at 3.80 and 2 at 3.82 Å)", "Se": "2 Te at 2.89 and 2.91 Å (109° apart) and 6 Rb (2 at 3.37 and 4 at 3.45 Å)"}, "shortest_distances_of_other_pairs_Å": {"Rb–Rb": 3.94}, "lowest_mixture_of_other_formulas": [{"formula": "Rb2TeSe2", "space_group": "Cmc2_1", "share_of_atoms": 0.556, "formation_energy_eV_per_atom": -0.992, "structure_is_from": "our own calculations"}, {"formula": "Rb5Te3", "space_group": "I4/m", "share_of_atoms": 0.37, "formation_energy_eV_per_atom": -1.175, "structure_is_by_analogy": true}, {"formula": "Rb5Se3", "space_group": "I4/m", "share_of_atoms": 0.074, "formation_energy_eV_per_atom": -1.237, "structure_is_by_analogy": true}], "energy_above_that_mixture_meV_per_atom": -4}, "structure": {"cell": {"a": 9.431, "b": 9.756, "c": 6.511}, "sites": [["Rb", "8d", 0.1252, 0.0479, 0.2523], ["Te", "4c", 0.125, 0.25, 0.7506], ["Se", "4c", 0.3762, 0.25, 0.4899]], "relaxed_in": "r²SCAN+rVV10", "before_relaxation": {"source": "a calculated one from the Alexandria database", "space_group": "Pnma", "cell": {"a": 9.576, "b": 9.922, "c": 6.694}, "sites": [["Rb", "8d", 0.1243, 0.0486, 0.2479], ["Te", "4c", 0.1247, 0.25, 0.7455], ["Se", "4c", 0.3731, 0.25, 0.4975]]}}, "notes_on_the_results": {"notes": ["The relaxed crystal is itself among the listed phases, one from Alexandria.", "No moments survive from a start with parallel spins.", "The band gap is indirect, from Γ to a point near k = (0, 0, 0.25). At their nearest, the two edges' k-points lie 0.24 Å⁻¹ apart. The least direct gap lies at a point near k = (0, 0, 0.2). Here k is in the reciprocal axes of the conventional cell."], "on_the_method": {"known_error": "On compounds with a large volume per atom in our tests, it missed measured formation enthalpies by 0.06 eV per atom and volumes by 1.7% on average. Its competing phases and elements may have used any of our builds. Put on one zero, their energies agreed within 0.13 meV per atom in nine of ten, but about one magnetic run in fifty ended in another state."}}, "run_times": {"relaxation_and_ground_state": ["The learned potential PET-MAD, first guess at the structure, which DFT may not use (16 atoms): 9 s on 4 vCPUs (Intel Xeon).", "r²SCAN+rVV10 single point, 2 runs (16 atoms): 11 s (12 k-points) and 30 s (16 k-points, spin-polarised) on 4 vCPUs (Intel Xeon).", "r²SCAN+rVV10 relaxation, 2 runs (16 atoms): 6 s (72 k-points, 2 steps) and 17 s (16 k-points, 9 steps) on 16 vCPUs.", "r²SCAN+rVV10 single point with band energies, 2 runs (16 atoms, 16 k-points): 4 s (bands at 12 k-points) and 19 s (bands at 55 k-points) on 16 vCPUs.", "r²SCAN+rVV10+SOC single point with band energies (16 atoms, 12 k-points, bands at 15 k-points): 10 s on 16 vCPUs (AMD EPYC).", "Together these used 18 vCPU-minutes."]}}